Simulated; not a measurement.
{"formula": "Ti5Co3", "space_group": "P4/mmm", "property": "magnetic ground state among collinear orders", "method": {"name": "r²SCAN", "program": "dft", "known_error": "On metals of V to Ni other than oxides and halides in our tests, it told rightly whether a magnet has a net moment or is an antiferromagnet in 82 of 96, made strong magnets' net moments 14% too large on average, and gave moments to 13 of 22 that have no magnetic order. Its competing phases and elements may have used one too. Put on one zero, their energies agreed within 0.13 meV per atom in nine of ten, but about one magnetic run in fifty ended in another state."}, "notes": ["The moments are spins alone, and a site's is that within a sphere whose radius is about 0.4 of its atom's shortest bond.", "A label such as Ti1 counts that element's sites, in the structure's order.", "The polarisation is averaged over about 0.1 eV.", "Moments that are too large can reverse the polarisation's sign, as they do in iron.", "r²SCAN puts the magnetic metals Cr, Fe and Co too low in energy beside many of their compounds, so one that has been made can seem unstable, most of all where that element is among its competing phases.", "In our tests r²SCAN made most magnetic metals' net moments too large, a few by over half. A weak moment can be several times too large, and even a large one may not be real."], "caution": "Some of these results are doubtful; see the notes after them.", "values": {"magnetic_order": "ferromagnetic", "kind_of_order_is_decided_in_this_method": true, "net_moment_μB_per_formula_unit": 1.94, "magnetisation_T": 0.2, "site_moments_μB": {"Ti1": -0.41, "Ti2": -0.14, "Ti3": -0.21, "Co1": 1.27, "Co2": 1.36}, "spin_polarisation_at_fermi_level_percent": 18, "list_of_orders": [{"order": "parallel spins", "energy_meV_per_magnetic_atom": 0}, {"order": "spins opposed in all of the Co2–Co2 pairs at 2.96 Å, none of the Co1–Co1 pairs at 2.99 Å and none of the Co1–Co2 pairs at 5.30 Å", "energy_meV_per_magnetic_atom": 20}, {"order": "spins opposed in none of the Co2–Co2 pairs at 2.96 Å, none of the Co1–Co1 pairs at 2.99 Å and all of the Co1–Co2 pairs at 5.30 Å", "energy_meV_per_magnetic_atom": 22}]}, "structure": {"cell": {"a": 2.993, "c": 12.674}, "sites": [["Ti", "1a", 0, 0, 0], ["Ti", "2g", 0, 0, 0.2369], ["Ti", "2h", 0.5, 0.5, 0.3823], ["Co", "1b", 0, 0, 0.5], ["Co", "2h", 0.5, 0.5, 0.1166]], "relaxed_in": "r²SCAN", "starting_structure": "a calculated one from the Open Quantum Materials Database"}, "ground_state": {"method": "r²SCAN", "program": "dft", "energy_above_hull_meV_per_atom": 10}, "notes_on_the_results": {"notes": ["By their coarse meshes of k-points, the list's energies can be several meV off.", "The opposed moments on Ti are too small to count in the order's name, and over 0.5 μB they would make it ferrimagnetic.", "This is the lowest state found from 12 collinear starts. The list's distances and energies, per Co, are from rougher runs with fewer k-points, on the structure relaxed from parallel spins. With the two compared states relaxed and with the full k-points, the best other state lies 15.7 meV per Co higher. The list leaves out further states, from +33 up."]}}